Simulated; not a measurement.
{"formula": "SmRh3C", "space_group": "Pm-3m", "property": "Bader charges", "method": {"name": "r²SCAN, with Bader's analysis of the density", "program": "our DFT code", "known_error": "In our tests on ten compounds of lanthanides with 4f in the core, our DFT code's charge on the lanthanide was 0.03 to 0.08 e higher than VASP's, and no other element's differed by more."}, "notes": ["A Bader charge is not an oxidation state: in a salt it's usually smaller, and in an alloy it also counts how the atoms share the space.", "Our own script averages the atoms' charges, and gives any maximum of the density on a bond between two like atoms of a non-metal or metalloid to those atoms.", "Electrons between the atoms, as in an electride, count as an atom's unless the density has a maximum there.", "The remaining notes are on the crystal's structure and ground state.", "Sm is calculated as trivalent, with its 4f electrons held in the core, so their moment and levels are left out. Its PAW file is pslibrary's, regenerated with an added f projector that was set by agreement with VASP."], "structure": {"cell": {"a": 4.18}, "sites": [["Sm", "1a", 0, 0, 0], ["Rh", "3c", 0, 0.5, 0.5], ["C", "1b", 0.5, 0.5, 0.5]], "relaxed_in": "r²SCAN", "starting_structure": "a calculated one from the Materials Project"}, "values": {"mean_charges_e": {"Sm": 1.58, "Rh": -0.26, "C": -0.8}, "mean_basin_volumes_Å3": {"Sm": 15.6, "Rh": 16.5, "C": 7.9}}, "ground_state": {"method": "r²SCAN", "program": "our DFT code", "energy_above_hull_meV_per_atom": 0, "magnetic_order_without_4f_moments": "none"}, "run_times": {"this_property": ["Our DFT code, r²SCAN single point with Bader charges (5 atoms, 1,372 k-points): 14 s on 4 vCPUs (AMD EPYC)."]}}